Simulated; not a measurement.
{"series": "on α-cristobalite SiO₂(101) with 4.9 single silanols per nm²: first SiH₂L₂ binds at O–H and loses L as HL; and in this step N₂H₄ replaces the grafted group's L with NHNH₂, releasing HL", "what_changes": "the ligand L", "about": "These values are gathered from the members' own records, and the series may have further members that aren't given here. A pair of members is compared in the methods that have both. The methods disagree on it if two put it in opposite orders, each by more than any stated margin, and it's otherwise too close to tell if one is within that margin. Signs are counted likewise. A percentage is null where the mean size is within the margin. Agreement between methods doesn't show that they're right.", "quantities": [{"quantity": "the barrier from the lowest earlier minimum on the surface to the saddle, in eV", "methods_and_checks": ["Plane-wave PAW DFT on slabs in VASP 6.6.1, with no zero-point terms. A learned potential proposed the structures, r²SCAN+rVV10 converged them, and any other method is a single point on those. This sort of step missed our check against measurements. Against 4 measured apparent activation energies, of silanes with silica's OH and of water with Al–CH₃, with zero-point terms added, r²SCAN+rVV10 was off by 0.27 eV on average (31% of their mean size), and too low in 2. On the same structures the error was 0.26 eV (30%) in HSE06-D3(BJ), 0.28 eV (33%) in rev-vdW-DF2, 0.48 eV (56%) in RPBE. Of 5 differences over 0.3 eV between those cases, r²SCAN+rVV10 had the right sign in 3, and was off by 0.45 eV (55%) on average. One reference was measured in supercritical CO₂, and one is our slope through two measured rates. No barrier of a metal precursor, or on a nitride, was checked. As a rough test of energies, one molecule's ligand exchanges in r²SCAN+rVV10 released this share of a whole cycle's measured heat, which includes the film's condensation: 72% for Al₂O₃. These checks, and any counts of repeated searches, are from calculations in our DFT code, another code. On our DFT code's structures for 81 cases, VASP's barriers and energies differed from that code's by a mean 0.016 eV in r²SCAN+rVV10 (1.4% of their mean size), by 0.009 eV or less in HSE06-D3(BJ) and RPBE (under 1%), and by 0.031 eV in rev-vdW-DF2 (3%). In the 38 quickest of 64 cases that were repeated whole, r²SCAN+rVV10's values differed by a median 0.013 eV (1%). But three of those searches ended with another path or site, and had values up to fourfold, or 1.5 eV, apart. RPBE has no dispersion term, so can put a state that dispersion binds, as it does a large adsorbed molecule, far too high. The methods' agreement is therefore also counted without it. A value “on a cluster” is a hybrid's on the slab, corrected to the named method on a cluster that is cut from it, and so isn't independent of that hybrid's."], "members": [{"member": "NEt₂", "note": "Its own record lists a doubt.", "r²SCAN+rVV10": 0.72, "CCSD(T) on a cluster": 0.91, "HSE06-D3(BJ)": 0.83, "rev-vdW-DF2": 0.75, "RPBE": 1.11, "ωB97M-V on a cluster": 0.9}, {"member": "NHtBu", "r²SCAN+rVV10": 0.57, "CCSD(T) on a cluster": 0.77, "HSE06-D3(BJ)": 0.69, "rev-vdW-DF2": 0.58, "RPBE": 0.88, "ωB97M-V on a cluster": 0.74}], "agreement": {"margin": 0.03, "all methods but CCSD(T) on a cluster and RPBE and ωB97M-V on a cluster": {"on_each_member's_sign": {"agree": 2, "disagree": 0}, "on_each_pair's_order": {"agree": 1, "disagree": 0}}, "all methods": {"on_each_member's_sign": {"agree": 2, "disagree": 0}, "on_each_pair's_order": {"agree": 1, "disagree": 0}}, "HSE06-D3(BJ) against r²SCAN+rVV10": {"on_each_member's_sign": {"agree": 2, "disagree": 0}, "on_each_pair's_order": {"agree": 1, "disagree": 0}, "mean_difference": 0.115, "mean_absolute_difference_as_percent_of_the_mean_size": 17.8, "mean_absolute_difference_in_changes_between_members_as_percent_of_their_mean_size": 6.7}, "rev-vdW-DF2 against r²SCAN+rVV10": {"on_each_member's_sign": {"agree": 2, "disagree": 0}, "on_each_pair's_order": {"agree": 1, "disagree": 0}, "mean_difference": 0.02, "mean_absolute_difference_as_percent_of_the_mean_size": 3.1, "mean_absolute_difference_in_changes_between_members_as_percent_of_their_mean_size": 13.3}, "CCSD(T) on a cluster against r²SCAN+rVV10": {"on_each_member's_sign": {"agree": 2, "disagree": 0}, "on_each_pair's_order": {"agree": 1, "disagree": 0}, "mean_difference": 0.195, "mean_absolute_difference_as_percent_of_the_mean_size": 30.2, "mean_absolute_difference_in_changes_between_members_as_percent_of_their_mean_size": 6.7}, "RPBE against r²SCAN+rVV10": {"on_each_member's_sign": {"agree": 2, "disagree": 0}, "on_each_pair's_order": {"agree": 1, "disagree": 0}, "mean_difference": 0.35, "mean_absolute_difference_as_percent_of_the_mean_size": 54.3, "mean_absolute_difference_in_changes_between_members_as_percent_of_their_mean_size": 53.3}, "ωB97M-V on a cluster against r²SCAN+rVV10": {"on_each_member's_sign": {"agree": 2, "disagree": 0}, "on_each_pair's_order": {"agree": 1, "disagree": 0}, "mean_difference": 0.175, "mean_absolute_difference_as_percent_of_the_mean_size": 27.1, "mean_absolute_difference_in_changes_between_members_as_percent_of_their_mean_size": 6.7}}}, {"quantity": "the largest rise on the whole way from the reactants to the products, any desorption included, in eV", "methods_and_checks": ["Plane-wave PAW DFT on slabs in VASP 6.6.1, with no zero-point terms. A learned potential proposed the structures, r²SCAN+rVV10 converged them, and any other method is a single point on those. This sort of step missed our check against measurements. Against 4 measured apparent activation energies, of silanes with silica's OH and of water with Al–CH₃, with zero-point terms added, r²SCAN+rVV10 was off by 0.27 eV on average (31% of their mean size), and too low in 2. On the same structures the error was 0.26 eV (30%) in HSE06-D3(BJ), 0.28 eV (33%) in rev-vdW-DF2, 0.48 eV (56%) in RPBE. Of 5 differences over 0.3 eV between those cases, r²SCAN+rVV10 had the right sign in 3, and was off by 0.45 eV (55%) on average. One reference was measured in supercritical CO₂, and one is our slope through two measured rates. No barrier of a metal precursor, or on a nitride, was checked. As a rough test of energies, one molecule's ligand exchanges in r²SCAN+rVV10 released this share of a whole cycle's measured heat, which includes the film's condensation: 72% for Al₂O₃. These checks, and any counts of repeated searches, are from calculations in our DFT code, another code. On our DFT code's structures for 81 cases, VASP's barriers and energies differed from that code's by a mean 0.016 eV in r²SCAN+rVV10 (1.4% of their mean size), by 0.009 eV or less in HSE06-D3(BJ) and RPBE (under 1%), and by 0.031 eV in rev-vdW-DF2 (3%). In the 38 quickest of 64 cases that were repeated whole, r²SCAN+rVV10's values differed by a median 0.013 eV (1%). But three of those searches ended with another path or site, and had values up to fourfold, or 1.5 eV, apart. RPBE has no dispersion term, so can put a state that dispersion binds, as it does a large adsorbed molecule, far too high. The methods' agreement is therefore also counted without it. A value “on a cluster” is a hybrid's on the slab, corrected to the named method on a cluster that is cut from it, and so isn't independent of that hybrid's."], "members": [{"member": "NEt₂", "note": "Its own record lists a doubt.", "r²SCAN+rVV10": 0.99, "CCSD(T) on a cluster": 1.02, "HSE06-D3(BJ)": 0.99, "rev-vdW-DF2": 0.98, "RPBE": 1.11, "ωB97M-V on a cluster": 1.0}, {"member": "NHtBu", "r²SCAN+rVV10": 1.17, "CCSD(T) on a cluster": 1.17, "HSE06-D3(BJ)": 1.19, "rev-vdW-DF2": 1.12, "RPBE": 0.88, "ωB97M-V on a cluster": 1.18}], "agreement": {"margin": 0.03, "all methods but CCSD(T) on a cluster and RPBE and ωB97M-V on a cluster": {"on_each_member's_sign": {"agree": 2, "disagree": 0}, "on_each_pair's_order": {"agree": 1, "disagree": 0}}, "all methods": {"on_each_member's_sign": {"agree": 2, "disagree": 0}, "on_each_pair's_order": {"agree": 0, "disagree": 1}}, "HSE06-D3(BJ) against r²SCAN+rVV10": {"on_each_member's_sign": {"agree": 2, "disagree": 0}, "on_each_pair's_order": {"agree": 1, "disagree": 0}, "mean_difference": 0.01, "mean_absolute_difference_as_percent_of_the_mean_size": 0.9, "mean_absolute_difference_in_changes_between_members_as_percent_of_their_mean_size": 11.1}, "rev-vdW-DF2 against r²SCAN+rVV10": {"on_each_member's_sign": {"agree": 2, "disagree": 0}, "on_each_pair's_order": {"agree": 1, "disagree": 0}, "mean_difference": -0.03, "mean_absolute_difference_as_percent_of_the_mean_size": 2.8, "mean_absolute_difference_in_changes_between_members_as_percent_of_their_mean_size": 22.2}, "CCSD(T) on a cluster against r²SCAN+rVV10": {"on_each_member's_sign": {"agree": 2, "disagree": 0}, "on_each_pair's_order": {"agree": 1, "disagree": 0}, "mean_difference": 0.015, "mean_absolute_difference_as_percent_of_the_mean_size": 1.4, "mean_absolute_difference_in_changes_between_members_as_percent_of_their_mean_size": 16.7}, "RPBE against r²SCAN+rVV10": {"on_each_member's_sign": {"agree": 2, "disagree": 0}, "on_each_pair's_order": {"agree": 0, "disagree": 1}, "mean_difference": -0.085, "mean_absolute_difference_as_percent_of_the_mean_size": 19.0, "mean_absolute_difference_in_changes_between_members_as_percent_of_their_mean_size": 227.8}, "ωB97M-V on a cluster against r²SCAN+rVV10": {"on_each_member's_sign": {"agree": 2, "disagree": 0}, "on_each_pair's_order": {"agree": 1, "disagree": 0}, "mean_difference": 0.01, "mean_absolute_difference_as_percent_of_the_mean_size": 0.9, "mean_absolute_difference_in_changes_between_members_as_percent_of_their_mean_size": 0.0}}}, {"quantity": "the saddle's energy from the gas, in eV", "methods_and_checks": ["Plane-wave PAW DFT on slabs in VASP 6.6.1, with no zero-point terms. A learned potential proposed the structures, r²SCAN+rVV10 converged them, and any other method is a single point on those. This sort of step missed our check against measurements. Against 4 measured apparent activation energies, of silanes with silica's OH and of water with Al–CH₃, with zero-point terms added, r²SCAN+rVV10 was off by 0.27 eV on average (31% of their mean size), and too low in 2. On the same structures the error was 0.26 eV (30%) in HSE06-D3(BJ), 0.28 eV (33%) in rev-vdW-DF2, 0.48 eV (56%) in RPBE. Of 5 differences over 0.3 eV between those cases, r²SCAN+rVV10 had the right sign in 3, and was off by 0.45 eV (55%) on average. One reference was measured in supercritical CO₂, and one is our slope through two measured rates. No barrier of a metal precursor, or on a nitride, was checked. As a rough test of energies, one molecule's ligand exchanges in r²SCAN+rVV10 released this share of a whole cycle's measured heat, which includes the film's condensation: 72% for Al₂O₃. These checks, and any counts of repeated searches, are from calculations in our DFT code, another code. On our DFT code's structures for 81 cases, VASP's barriers and energies differed from that code's by a mean 0.016 eV in r²SCAN+rVV10 (1.4% of their mean size), by 0.009 eV or less in HSE06-D3(BJ) and RPBE (under 1%), and by 0.031 eV in rev-vdW-DF2 (3%). In the 38 quickest of 64 cases that were repeated whole, r²SCAN+rVV10's values differed by a median 0.013 eV (1%). But three of those searches ended with another path or site, and had values up to fourfold, or 1.5 eV, apart. RPBE has no dispersion term, so can put a state that dispersion binds, as it does a large adsorbed molecule, far too high. The methods' agreement is therefore also counted without it. A value “on a cluster” is a hybrid's on the slab, corrected to the named method on a cluster that is cut from it, and so isn't independent of that hybrid's."], "members": [{"member": "NEt₂", "note": "Its own record lists a doubt.", "r²SCAN+rVV10": -0.18, "CCSD(T) on a cluster": 0.04, "HSE06-D3(BJ)": -0.05, "rev-vdW-DF2": -0.11, "RPBE": 0.75, "ωB97M-V on a cluster": 0.03}, {"member": "NHtBu", "r²SCAN+rVV10": -0.35, "CCSD(T) on a cluster": -0.12, "HSE06-D3(BJ)": -0.21, "rev-vdW-DF2": -0.3, "RPBE": 0.55, "ωB97M-V on a cluster": -0.15}], "agreement": {"margin": 0.03, "all methods but CCSD(T) on a cluster and RPBE and ωB97M-V on a cluster": {"on_each_member's_sign": {"agree": 2, "disagree": 0}, "on_each_pair's_order": {"agree": 1, "disagree": 0}}, "all methods": {"on_each_member's_sign": {"agree": 0, "disagree": 2}, "on_each_pair's_order": {"agree": 1, "disagree": 0}}, "HSE06-D3(BJ) against r²SCAN+rVV10": {"on_each_member's_sign": {"agree": 2, "disagree": 0}, "on_each_pair's_order": {"agree": 1, "disagree": 0}, "mean_difference": 0.135, "mean_absolute_difference_as_percent_of_the_mean_size": 50.9, "mean_absolute_difference_in_changes_between_members_as_percent_of_their_mean_size": 5.9}, "rev-vdW-DF2 against r²SCAN+rVV10": {"on_each_member's_sign": {"agree": 2, "disagree": 0}, "on_each_pair's_order": {"agree": 1, "disagree": 0}, "mean_difference": 0.06, "mean_absolute_difference_as_percent_of_the_mean_size": 22.6, "mean_absolute_difference_in_changes_between_members_as_percent_of_their_mean_size": 11.8}, "CCSD(T) on a cluster against r²SCAN+rVV10": {"on_each_member's_sign": {"agree": 1, "disagree": 1}, "on_each_pair's_order": {"agree": 1, "disagree": 0}, "mean_difference": 0.225, "mean_absolute_difference_as_percent_of_the_mean_size": 84.9, "mean_absolute_difference_in_changes_between_members_as_percent_of_their_mean_size": 5.9}, "RPBE against r²SCAN+rVV10": {"on_each_member's_sign": {"agree": 0, "disagree": 2}, "on_each_pair's_order": {"agree": 1, "disagree": 0}, "mean_difference": 0.915, "mean_absolute_difference_as_percent_of_the_mean_size": 345.3, "mean_absolute_difference_in_changes_between_members_as_percent_of_their_mean_size": 17.6}, "ωB97M-V on a cluster against r²SCAN+rVV10": {"on_each_member's_sign": {"agree": 1, "disagree": 0, "too_close_to_tell": 1}, "on_each_pair's_order": {"agree": 1, "disagree": 0}, "mean_difference": 0.205, "mean_absolute_difference_as_percent_of_the_mean_size": 77.4, "mean_absolute_difference_in_changes_between_members_as_percent_of_their_mean_size": 5.9}}}, {"quantity": "the adsorption energy, in eV", "methods_and_checks": ["Plane-wave PAW DFT on slabs in VASP 6.6.1, with no zero-point terms. A learned potential proposed the structures, r²SCAN+rVV10 converged them, and any other method is a single point on those. This sort of step missed our check against measurements. Against 4 measured apparent activation energies, of silanes with silica's OH and of water with Al–CH₃, with zero-point terms added, r²SCAN+rVV10 was off by 0.27 eV on average (31% of their mean size), and too low in 2. On the same structures the error was 0.26 eV (30%) in HSE06-D3(BJ), 0.28 eV (33%) in rev-vdW-DF2, 0.48 eV (56%) in RPBE. Of 5 differences over 0.3 eV between those cases, r²SCAN+rVV10 had the right sign in 3, and was off by 0.45 eV (55%) on average. One reference was measured in supercritical CO₂, and one is our slope through two measured rates. No barrier of a metal precursor, or on a nitride, was checked. As a rough test of energies, one molecule's ligand exchanges in r²SCAN+rVV10 released this share of a whole cycle's measured heat, which includes the film's condensation: 72% for Al₂O₃. These checks, and any counts of repeated searches, are from calculations in our DFT code, another code. On our DFT code's structures for 81 cases, VASP's barriers and energies differed from that code's by a mean 0.016 eV in r²SCAN+rVV10 (1.4% of their mean size), by 0.009 eV or less in HSE06-D3(BJ) and RPBE (under 1%), and by 0.031 eV in rev-vdW-DF2 (3%). In the 38 quickest of 64 cases that were repeated whole, r²SCAN+rVV10's values differed by a median 0.013 eV (1%). But three of those searches ended with another path or site, and had values up to fourfold, or 1.5 eV, apart. RPBE has no dispersion term, so can put a state that dispersion binds, as it does a large adsorbed molecule, far too high. The methods' agreement is therefore also counted without it. A value “on a cluster” is a hybrid's on the slab, corrected to the named method on a cluster that is cut from it, and so isn't independent of that hybrid's."], "members": [{"member": "NEt₂", "note": "Its own record lists a doubt.", "r²SCAN+rVV10": -0.9, "CCSD(T) on a cluster": -0.88, "HSE06-D3(BJ)": -0.88, "rev-vdW-DF2": -0.86, "RPBE": -0.36, "ωB97M-V on a cluster": -0.87}, {"member": "NHtBu", "r²SCAN+rVV10": -0.93, "CCSD(T) on a cluster": -0.89, "HSE06-D3(BJ)": -0.9, "rev-vdW-DF2": -0.88, "RPBE": -0.33, "ωB97M-V on a cluster": -0.89}], "agreement": {"margin": 0.03, "all methods but CCSD(T) on a cluster and RPBE and ωB97M-V on a cluster": {"on_each_member's_sign": {"agree": 2, "disagree": 0}, "on_each_pair's_order": {"agree": 0, "disagree": 0, "too_close_to_tell": 1}}, "all methods": {"on_each_member's_sign": {"agree": 2, "disagree": 0}, "on_each_pair's_order": {"agree": 0, "disagree": 0, "too_close_to_tell": 1}}, "HSE06-D3(BJ) against r²SCAN+rVV10": {"on_each_member's_sign": {"agree": 2, "disagree": 0}, "on_each_pair's_order": {"agree": 0, "disagree": 0, "too_close_to_tell": 1}, "mean_difference": 0.025, "mean_absolute_difference_as_percent_of_the_mean_size": 2.7, "mean_absolute_difference_in_changes_between_members_as_percent_of_their_mean_size": 33.3}, "rev-vdW-DF2 against r²SCAN+rVV10": {"on_each_member's_sign": {"agree": 2, "disagree": 0}, "on_each_pair's_order": {"agree": 0, "disagree": 0, "too_close_to_tell": 1}, "mean_difference": 0.045, "mean_absolute_difference_as_percent_of_the_mean_size": 4.9, "mean_absolute_difference_in_changes_between_members_as_percent_of_their_mean_size": 33.3}, "CCSD(T) on a cluster against r²SCAN+rVV10": {"on_each_member's_sign": {"agree": 2, "disagree": 0}, "on_each_pair's_order": {"agree": 0, "disagree": 0, "too_close_to_tell": 1}, "mean_difference": 0.03, "mean_absolute_difference_as_percent_of_the_mean_size": 3.3, "mean_absolute_difference_in_changes_between_members_as_percent_of_their_mean_size": 66.7}, "RPBE against r²SCAN+rVV10": {"on_each_member's_sign": {"agree": 2, "disagree": 0}, "on_each_pair's_order": {"agree": 0, "disagree": 0, "too_close_to_tell": 1}, "mean_difference": 0.57, "mean_absolute_difference_as_percent_of_the_mean_size": 62.3, "mean_absolute_difference_in_changes_between_members_as_percent_of_their_mean_size": 200.0}, "ωB97M-V on a cluster against r²SCAN+rVV10": {"on_each_member's_sign": {"agree": 2, "disagree": 0}, "on_each_pair's_order": {"agree": 0, "disagree": 0, "too_close_to_tell": 1}, "mean_difference": 0.035, "mean_absolute_difference_as_percent_of_the_mean_size": 3.8, "mean_absolute_difference_in_changes_between_members_as_percent_of_their_mean_size": 33.3}}}, {"quantity": "the reaction energy, in eV", "methods_and_checks": ["Plane-wave PAW DFT on slabs in VASP 6.6.1, with no zero-point terms. A learned potential proposed the structures, r²SCAN+rVV10 converged them, and any other method is a single point on those. This sort of step missed our check against measurements. Against 4 measured apparent activation energies, of silanes with silica's OH and of water with Al–CH₃, with zero-point terms added, r²SCAN+rVV10 was off by 0.27 eV on average (31% of their mean size), and too low in 2. On the same structures the error was 0.26 eV (30%) in HSE06-D3(BJ), 0.28 eV (33%) in rev-vdW-DF2, 0.48 eV (56%) in RPBE. Of 5 differences over 0.3 eV between those cases, r²SCAN+rVV10 had the right sign in 3, and was off by 0.45 eV (55%) on average. One reference was measured in supercritical CO₂, and one is our slope through two measured rates. No barrier of a metal precursor, or on a nitride, was checked. As a rough test of energies, one molecule's ligand exchanges in r²SCAN+rVV10 released this share of a whole cycle's measured heat, which includes the film's condensation: 72% for Al₂O₃. These checks, and any counts of repeated searches, are from calculations in our DFT code, another code. On our DFT code's structures for 81 cases, VASP's barriers and energies differed from that code's by a mean 0.016 eV in r²SCAN+rVV10 (1.4% of their mean size), by 0.009 eV or less in HSE06-D3(BJ) and RPBE (under 1%), and by 0.031 eV in rev-vdW-DF2 (3%). In the 38 quickest of 64 cases that were repeated whole, r²SCAN+rVV10's values differed by a median 0.013 eV (1%). But three of those searches ended with another path or site, and had values up to fourfold, or 1.5 eV, apart. RPBE has no dispersion term, so can put a state that dispersion binds, as it does a large adsorbed molecule, far too high. The methods' agreement is therefore also counted without it. A value “on a cluster” is a hybrid's on the slab, corrected to the named method on a cluster that is cut from it, and so isn't independent of that hybrid's."], "members": [{"member": "NEt₂", "note": "Its own record lists a doubt.", "r²SCAN+rVV10": -0.18, "HSE06-D3(BJ)": -0.17, "rev-vdW-DF2": -0.15, "RPBE": -0.54}, {"member": "NHtBu", "r²SCAN+rVV10": -0.03, "HSE06-D3(BJ)": 0.01, "rev-vdW-DF2": -0.04, "RPBE": -0.35}], "agreement": {"margin": 0.03, "all methods but RPBE": {"on_each_member's_sign": {"agree": 1, "disagree": 0, "too_close_to_tell": 1}, "on_each_pair's_order": {"agree": 1, "disagree": 0}}, "all methods": {"on_each_member's_sign": {"agree": 1, "disagree": 0, "too_close_to_tell": 1}, "on_each_pair's_order": {"agree": 1, "disagree": 0}}, "HSE06-D3(BJ) against r²SCAN+rVV10": {"on_each_member's_sign": {"agree": 1, "disagree": 0, "too_close_to_tell": 1}, "on_each_pair's_order": {"agree": 1, "disagree": 0}, "mean_difference": 0.025, "mean_absolute_difference_as_percent_of_the_mean_size": 23.8, "mean_absolute_difference_in_changes_between_members_as_percent_of_their_mean_size": 20.0}, "rev-vdW-DF2 against r²SCAN+rVV10": {"on_each_member's_sign": {"agree": 1, "disagree": 0, "too_close_to_tell": 1}, "on_each_pair's_order": {"agree": 1, "disagree": 0}, "mean_difference": 0.01, "mean_absolute_difference_as_percent_of_the_mean_size": 19.0, "mean_absolute_difference_in_changes_between_members_as_percent_of_their_mean_size": 26.7}, "RPBE against r²SCAN+rVV10": {"on_each_member's_sign": {"agree": 1, "disagree": 0, "too_close_to_tell": 1}, "on_each_pair's_order": {"agree": 1, "disagree": 0}, "mean_difference": -0.34, "mean_absolute_difference_as_percent_of_the_mean_size": 323.8, "mean_absolute_difference_in_changes_between_members_as_percent_of_their_mean_size": 26.7}}}]}